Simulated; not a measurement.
{"formula": "Cs2PrErSe4", "space_group": "P2/m", "property": "band gap", "method": {"name": "HSE06, without phonons or spin–orbit coupling", "program": "our DFT code", "known_error": "In our tests on six semiconductors with 4f electrons in the core, HSE06's gap was narrower than the measured one, mostly an edge of absorption, by 0.35 eV on average and by up to 0.6."}, "notes": ["Real 4f levels can lie within the gap, and absorb light below it.", "The remaining notes are on the crystal's structure and ground state.", "Pr and Er are calculated as trivalent, with their 4f electrons held in the core, so those moments and levels are left out. Their PAW files are pslibrary's, regenerated with an added f projector that was set by agreement with VASP."], "structure": {"cell": {"a": 7.411, "b": 4.276, "c": 8.686, "beta": 106.47}, "sites": [["Cs", "1a", 0, 0, 0], ["Cs", "1e", 0.5, 0.5, 0], ["Pr", "1f", 0, 0.5, 0.5], ["Er", "1g", 0.5, 0, 0.5], ["Se", "2m", 0.2421, 0, 0.6915], ["Se", "2n", 0.2822, 0.5, 0.3132]], "relaxed_in": "r²SCAN+rVV10", "starting_structure": "a calculated one from the Alexandria database"}, "values": {"band_gap_eV": 2.53, "gap_type": "direct", "valence_top_at": "Γ", "conduction_bottom_at": "Γ", "least_direct_gap_eV": 2.53}, "ground_state": {"method": "r²SCAN+rVV10", "program": "our DFT code", "energy_above_hull_meV_per_atom": 10, "band_gap_eV": 2.05, "magnetic_order_without_4f_moments": "none"}, "run_times": {"this_property": ["Our DFT code, HSE06 single point with band energies (8 atoms, 48 k-points, bands at 4 k-points): 2.9 min on 16 vCPUs (Intel Xeon)."]}}